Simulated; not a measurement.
{"material": "amorphous La₀.₈Al₀.₂O₁.₅ on GaN", "family": "amorphous insulators on GaN and silicon carbide", "design": {"channel": "GaN", "host": "La", "guest": "Al", "share": 0.2, "nitrogen": 0}, "what": "one periodic stack of amorphous La₀.₈Al₀.₂O₁.₅ and GaN(0001), with two interfaces", "formula": "Al8Ga120La32H18N120O69", "method": "Quenched from the melt with the learned potential PET-MAD, and partly relaxed in r²SCAN with the channel's inner planes held. The barriers use this stack's line-up, HSE06 edges for the channel, and dielectric-dependent PBE0 edges for the vibrating glass. The channel is two mirrored halves, whose backs are capped with hydrogen and face each other across a gap.", "check_against_measurements": {"summary": "Barriers for holes were compared with 18 photoemission values from three groups, mostly of simple oxides on GaN. A change of insulator within one group's values was 0.63 eV off, against 1.03 eV for predicting no change, but among the metal oxides alone it was hardly better than predicting no change. Barriers for electrons failed the same check (1.6 eV off, no better than no change), and oxynitrides, the interface's own dipole and the other properties are unchecked.", "properties": {"barrier for holes": {"bar": "missed, with an error in a change of 0.63 eV, where 0.5 was allowed and predicting no change gives 1.03", "least_change_taken_as_resolved": "0.65 eV"}}, "failed": {"barrier for electrons": "an error in a change of 1.63 eV, against a bar of 0.50 and 1.60 for predicting no change"}}, "known_limit": "Against 12 measured cases on GaN and SiC, ten of this method's conduction edges were within about 0.8 eV, as often high as low. MgO's was about 3 eV too low, and that of an oxide of Al and Ti 1.5 eV too high. So a change in the barrier for electrons between insulators was no better than predicting none.", "caveats": ["By our own rule, a cell is partly crystallised if its cations' strongest Bragg peak is over half a perfect crystal's. Glassy ones have 0.15 to 0.4 of it, and some lie between.", "The hybrid's gaps of these glasses can miss those of real films by about 2 eV either way. Silica's is 9.9 eV against a measured 8.9 (Afanas'ev and Stesmans, 2000), and MgO's barriers on GaN are 2.3 eV for holes and 0.1 for electrons, against a measured 1.2 and 2.8 (Supardan and colleagues, 2019)."], "against_photoemission": "This very pair wasn't compared. In the check's La₂O₃ on GaN, the barrier for holes is 0.97 eV below one group's measured value. This design may miss by another amount.", "quench_ps": 13.8, "partly_crystallised": false, "strongest_bragg_peak_of_the_cations": 0.367, "barriers_ev": {"electrons": 1.22, "holes": 1.115}, "r2scan_gap_at_one_k_point_ev": 2.379, "largest_force_left_ev_angstrom": 0.235, "structure_from_learned_potential": {"lattice_angstrom": [[9.567, 5.524, 0.0], [-9.567, 5.524, 0.0], [0.0, 0.0, 46.972]], "sites_fractional": [["Ga", 0.9986, 0.5046, 0.5989], ["Ga", 0.1701, 0.8371, 0.5987], ["Ga", 0.9901, 0.9893, 0.599], ["Ga", 0.1632, 0.3399, 0.5988], ["Ga", 0.3313, 0.668, 0.5869], ["Ga", 0.3347, 0.167, 0.5995], ["Ga", 0.4969, 0.4959, 0.5961], ["Ga", 0.6528, 0.8184, 0.5972], ["Ga", 0.5052, 0.0003, 0.5964], ["Ga", 0.6718, 0.3282, 0.5969], ["Ga", 0.8247, 0.6589, 0.5967], ["Ga", 0.8339, 0.1631, 0.5962], ["N", 0.1643, 0.6688, 0.5833], ["N", 0.3358, 0.0019, 0.5843], ["N", 0.1624, 0.1665, 0.5868], ["N", 0.3303, 0.499, 0.5826], ["N", 0.4983, 0.8332, 0.5812], ["N", 0.5012, 0.3295, 0.5842], ["N", 0.6613, 0.6609, 0.5824], ["N", 0.8247, 0.9889, 0.5842], ["N", 0.6691, 0.1634, 0.5823], ["N", 0.833, 0.4981, 0.583], ["N", 0.9982, 0.8281, 0.5847], ["N", 0.9986, 0.3369, 0.584], ["Ga", 0.163, 0.6668, 0.5411], ["Ga", 0.3336, 0.0006, 0.5426], ["Ga", 0.1661, 0.1663, 0.5435], ["Ga", 0.3329, 0.4973, 0.5407], ["Ga", 0.5026, 0.836, 0.5401], ["Ga", 0.5004, 0.3319, 0.5424], ["Ga", 0.6665, 0.6663, 0.5415], ["Ga", 0.8326, 0.9984, 0.5424], ["Ga", 0.6674, 0.1669, 0.5415], ["Ga", 0.8332, 0.4996, 0.542], ["Ga", 0.9996, 0.8328, 0.5427], ["Ga", 1.0, 0.3343, 0.5425], ["N", 0.0, 0.5, 0.5284], ["N", 0.1667, 0.8333, 0.5284], ["N", 0.0, 0.0, 0.5284], ["N", 0.1667, 0.3333, 0.5284], ["N", 0.3333, 0.6667, 0.5284], ["N", 0.3333, 0.1667, 0.5284], ["N", 0.5, 0.5, 0.5284], ["N", 0.6667, 0.8333, 0.5284], ["N", 0.5, 0.0, 0.5284], ["N", 0.6667, 0.3333, 0.5284], ["N", 0.8333, 0.6667, 0.5284], ["N", 0.8333, 0.1667, 0.5284], ["Ga", 0.0, 0.5, 0.4867], ["Ga", 0.1667, 0.8333, 0.4867], ["Ga", 0.0, 0.0, 0.4867], ["Ga", 0.1667, 0.3333, 0.4867], ["Ga", 0.3333, 0.6667, 0.4867], ["Ga", 0.3333, 0.1667, 0.4867], ["Ga", 0.5, 0.5, 0.4867], ["Ga", 0.6667, 0.8333, 0.4867], ["Ga", 0.5, 0.0, 0.4867], ["Ga", 0.6667, 0.3333, 0.4867], ["Ga", 0.8333, 0.6667, 0.4867], ["Ga", 0.8333, 0.1667, 0.4867], ["N", 0.1667, 0.6667, 0.4731], ["N", 0.3333, 1.0, 0.4731], ["N", 0.1667, 0.1667, 0.4731], ["N", 0.3333, 0.5, 0.4731], ["N", 0.5, 0.8333, 0.4731], ["N", 0.5, 0.3333, 0.4731], ["N", 0.6667, 0.6667, 0.4731], ["N", 0.8333, 1.0, 0.4731], ["N", 0.6667, 0.1667, 0.4731], ["N", 0.8333, 0.5, 0.4731], ["N", 0.0, 0.8333, 0.4731], ["N", 1.0, 0.3333, 0.4731], ["Ga", 0.1667, 0.6667, 0.4315], ["Ga", 0.3333, 1.0, 0.4315], ["Ga", 0.1667, 0.1667, 0.4315], ["Ga", 0.3333, 0.5, 0.4315], ["Ga", 0.5, 0.8333, 0.4315], ["Ga", 0.5, 0.3333, 0.4315], ["Ga", 0.6667, 0.6667, 0.4315], ["Ga", 0.8333, 1.0, 0.4315], ["Ga", 0.6667, 0.1667, 0.4315], ["Ga", 0.8333, 0.5, 0.4315], ["Ga", 0.0, 0.8333, 0.4315], ["Ga", 1.0, 0.3333, 0.4315], ["N", 0.0, 0.5, 0.4178], ["N", 0.1667, 0.8333, 0.4178], ["N", 0.0, 0.0, 0.4178], ["N", 0.1667, 0.3333, 0.4178], ["N", 0.3333, 0.6667, 0.4178], ["N", 0.3333, 0.1667, 0.4178], ["N", 0.5, 0.5, 0.4178], ["N", 0.6667, 0.8333, 0.4178], ["N", 0.5, 0.0, 0.4178], ["N", 0.6667, 0.3333, 0.4178], ["N", 0.8333, 0.6667, 0.4178], ["N", 0.8333, 0.1667, 0.4178], ["Ga", 0.0, 0.5, 0.3762], ["Ga", 0.1667, 0.8333, 0.3762], ["Ga", 0.0, 0.0, 0.3762], ["Ga", 0.1667, 0.3333, 0.3762], ["Ga", 0.3333, 0.6667, 0.3762], ["Ga", 0.3333, 0.1667, 0.3762], ["Ga", 0.5, 0.5, 0.3762], ["Ga", 0.6667, 0.8333, 0.3762], ["Ga", 0.5, 0.0, 0.3762], ["Ga", 0.6667, 0.3333, 0.3762], ["Ga", 0.8333, 0.6667, 0.3762], ["Ga", 0.8333, 0.1667, 0.3762], ["N", 0.1667, 0.6667, 0.3625], ["N", 0.3333, 1.0, 0.3625], ["N", 0.1667, 0.1667, 0.3625], ["N", 0.3333, 0.5, 0.3625], ["N", 0.5, 0.8333, 0.3625], ["N", 0.5, 0.3333, 0.3625], ["N", 0.6667, 0.6667, 0.3625], ["N", 0.8333, 1.0, 0.3625], ["N", 0.6667, 0.1667, 0.3625], ["N", 0.8333, 0.5, 0.3625], ["N", 0.0, 0.8333, 0.3625], ["N", 1.0, 0.3333, 0.3625], ["H", 0.3333, 1.0, 0.3408], ["H", 0.1667, 0.1667, 0.3408], ["H", 0.3333, 0.5, 0.3408], ["H", 0.5, 0.8333, 0.3408], ["H", 0.6667, 0.6667, 0.3408], ["H", 0.6667, 0.1667, 0.3408], ["H", 0.8333, 0.5, 0.3408], ["H", 0.0, 0.8333, 0.3408], ["H", 1.0, 0.3333, 0.3408], ["Ga", 0.0036, 0.495, 0.9971], ["Ga", 0.1687, 0.8349, 0.0], ["Ga", 0.9947, 0.9919, 0.9991], ["Ga", 0.1673, 0.3282, 0.0001], ["Ga", 0.3368, 0.6644, 0.9995], ["Ga", 0.3313, 0.164, 0.0017], ["Ga", 0.5088, 0.4989, 0.9996], ["Ga", 0.6652, 0.8317, 0.9993], ["Ga", 0.4991, 0.0043, 0.9992], ["Ga", 0.6716, 0.332, 0.0109], ["Ga", 0.8388, 0.6624, 0.999], ["Ga", 0.835, 0.1635, 0.0006], ["N", 0.1679, 0.6643, 0.0121], ["N", 0.3343, 0.9999, 0.0146], ["N", 0.1623, 0.1604, 0.0138], ["N", 0.3383, 0.4969, 0.0127], ["N", 0.4999, 0.8354, 0.0127], ["N", 0.5024, 0.3313, 0.0149], ["N", 0.6719, 0.6667, 0.0128], ["N", 0.8316, 0.9955, 0.0137], ["N", 0.6685, 0.1632, 0.0152], ["N", 0.8402, 0.4987, 0.0141], ["N", 0.0003, 0.8291, 0.0137], ["N", 0.0023, 0.3315, 0.0135], ["Ga", 0.1669, 0.6664, 0.0544], ["Ga", 0.3334, 0.9995, 0.0556], ["Ga", 0.165, 0.1655, 0.0552], ["Ga", 0.3338, 0.4997, 0.0548], ["Ga", 0.5001, 0.8335, 0.0547], ["Ga", 0.4978, 0.3333, 0.0568], ["Ga", 0.6678, 0.6672, 0.0547], ["Ga", 0.8334, 0.9989, 0.0551], ["Ga", 0.6667, 0.163, 0.0568], ["Ga", 0.8379, 0.5036, 0.0563], ["Ga", 0.0004, 0.8335, 0.055], ["Ga", 0.0005, 0.3337, 0.0549], ["N", 0.0, 0.5, 0.0689], ["N", 0.1667, 0.8333, 0.0689], ["N", 0.0, 0.0, 0.0689], ["N", 0.1667, 0.3333, 0.0689], ["N", 0.3333, 0.6667, 0.0689], ["N", 0.3333, 0.1667, 0.0689], ["N", 0.5, 0.5, 0.0689], ["N", 0.6667, 0.8333, 0.0689], ["N", 0.5, 0.0, 0.0689], ["N", 0.6667, 0.3333, 0.0689], ["N", 0.8333, 0.6667, 0.0689], ["N", 0.8333, 0.1667, 0.0689], ["Ga", 0.0, 0.5, 0.1106], ["Ga", 0.1667, 0.8333, 0.1106], ["Ga", 0.0, 0.0, 0.1106], ["Ga", 0.1667, 0.3333, 0.1106], ["Ga", 0.3333, 0.6667, 0.1106], ["Ga", 0.3333, 0.1667, 0.1106], ["Ga", 0.5, 0.5, 0.1106], ["Ga", 0.6667, 0.8333, 0.1106], ["Ga", 0.5, 0.0, 0.1106], ["Ga", 0.6667, 0.3333, 0.1106], ["Ga", 0.8333, 0.6667, 0.1106], ["Ga", 0.8333, 0.1667, 0.1106], ["N", 0.1667, 0.6667, 0.1242], ["N", 0.3333, 1.0, 0.1242], ["N", 0.1667, 0.1667, 0.1242], ["N", 0.3333, 0.5, 0.1242], ["N", 0.5, 0.8333, 0.1242], ["N", 0.5, 0.3333, 0.1242], ["N", 0.6667, 0.6667, 0.1242], ["N", 0.8333, 1.0, 0.1242], ["N", 0.6667, 0.1667, 0.1242], ["N", 0.8333, 0.5, 0.1242], ["N", 0.0, 0.8333, 0.1242], ["N", 1.0, 0.3333, 0.1242], ["Ga", 0.1667, 0.6667, 0.1659], ["Ga", 0.3333, 1.0, 0.1659], ["Ga", 0.1667, 0.1667, 0.1659], ["Ga", 0.3333, 0.5, 0.1659], ["Ga", 0.5, 0.8333, 0.1659], ["Ga", 0.5, 0.3333, 0.1659], ["Ga", 0.6667, 0.6667, 0.1659], ["Ga", 0.8333, 1.0, 0.1659], ["Ga", 0.6667, 0.1667, 0.1659], ["Ga", 0.8333, 0.5, 0.1659], ["Ga", 0.0, 0.8333, 0.1659], ["Ga", 1.0, 0.3333, 0.1659], ["N", 0.0, 0.5, 0.1795], ["N", 0.1667, 0.8333, 0.1795], ["N", 0.0, 0.0, 0.1795], ["N", 0.1667, 0.3333, 0.1795], ["N", 0.3333, 0.6667, 0.1795], ["N", 0.3333, 0.1667, 0.1795], ["N", 0.5, 0.5, 0.1795], ["N", 0.6667, 0.8333, 0.1795], ["N", 0.5, 0.0, 0.1795], ["N", 0.6667, 0.3333, 0.1795], ["N", 0.8333, 0.6667, 0.1795], ["N", 0.8333, 0.1667, 0.1795], ["Ga", 0.0, 0.5, 0.2212], ["Ga", 0.1667, 0.8333, 0.2212], ["Ga", 0.0, 0.0, 0.2212], ["Ga", 0.1667, 0.3333, 0.2212], ["Ga", 0.3333, 0.6667, 0.2212], ["Ga", 0.3333, 0.1667, 0.2212], ["Ga", 0.5, 0.5, 0.2212], ["Ga", 0.6667, 0.8333, 0.2212], ["Ga", 0.5, 0.0, 0.2212], ["Ga", 0.6667, 0.3333, 0.2212], ["Ga", 0.8333, 0.6667, 0.2212], ["Ga", 0.8333, 0.1667, 0.2212], ["N", 0.1667, 0.6667, 0.2348], ["N", 0.3333, 1.0, 0.2348], ["N", 0.1667, 0.1667, 0.2348], ["N", 0.3333, 0.5, 0.2348], ["N", 0.5, 0.8333, 0.2348], ["N", 0.5, 0.3333, 0.2348], ["N", 0.6667, 0.6667, 0.2348], ["N", 0.8333, 1.0, 0.2348], ["N", 0.6667, 0.1667, 0.2348], ["N", 0.8333, 0.5, 0.2348], ["N", 0.0, 0.8333, 0.2348], ["N", 1.0, 0.3333, 0.2348], ["H", 0.3333, 1.0, 0.2565], ["H", 0.1667, 0.1667, 0.2565], ["H", 0.3333, 0.5, 0.2565], ["H", 0.5, 0.8333, 0.2565], ["H", 0.6667, 0.6667, 0.2565], ["H", 0.6667, 0.1667, 0.2565], ["H", 0.8333, 0.5, 0.2565], ["H", 0.0, 0.8333, 0.2565], ["H", 1.0, 0.3333, 0.2565], ["O", 0.9794, 0.9663, 0.9601], ["O", 0.858, 0.0262, 0.9103], ["La", 0.6414, 0.9962, 0.9311], ["Al", 0.574, 0.1712, 0.7147], ["La", 0.3743, 0.5935, 0.6592], ["La", 0.8862, 0.3371, 0.6644], ["O", 0.0141, 0.7871, 0.7174], ["O", 0.3573, 0.7704, 0.6861], ["La", 0.1774, 0.4605, 0.8626], ["Al", 0.4385, 0.8343, 0.7188], ["La", 0.3886, 0.0008, 0.6638], ["O", 0.5325, 0.5827, 0.6918], ["O", 0.1308, 0.5298, 0.9039], ["O", 0.6533, 0.8238, 0.9596], ["O", 0.0363, 0.5927, 0.7597], ["O", 0.76, 0.2655, 0.9113], ["O", 0.4331, 0.8902, 0.9002], ["O", 0.3357, 0.1639, 0.6394], ["O", 0.1274, 0.0205, 0.8738], ["La", 0.1948, 0.8496, 0.7511], ["La", 0.1691, 0.998, 0.8176], ["O", 0.6034, 0.8454, 0.7179], ["O", 0.3905, 0.7256, 0.851], ["Al", 0.0795, 0.2204, 0.7197], ["Al", 0.9588, 0.912, 0.7173], ["La", 0.9755, 0.7215, 0.6627], ["O", 0.9756, 0.9707, 0.6384], ["O", 0.216, 0.3255, 0.8976], ["O", 0.6675, 0.1243, 0.6905], ["O", 0.5306, 0.4836, 0.9606], ["O", 0.0019, 0.4819, 0.9582], ["O", 0.758, 0.5607, 0.8], ["La", 0.734, 0.245, 0.8606], ["La", 0.348, 0.254, 0.8695], ["La", 0.3569, 0.479, 0.9357], ["O", 0.8747, 0.9353, 0.7465], ["O", 0.0092, 0.5378, 0.6375], ["O", 0.8193, 0.8329, 0.6919], ["La", 0.4685, 0.8398, 0.7997], ["Al", 0.4019, 0.8847, 0.8637], ["O", 0.949, 0.2265, 0.8553], ["O", 0.1697, 0.3227, 0.9605], ["O", 0.8201, 0.1554, 0.9622], ["O", 0.2475, 0.2415, 0.8221], ["O", 0.3483, 0.9719, 0.7905], ["La", 0.1383, 0.1699, 0.6585], ["La", 0.9051, 0.5265, 0.9192], ["O", 0.3907, 0.5117, 0.7676], ["O", 0.4781, 0.3039, 0.7708], ["La", 0.7871, 0.7678, 0.9338], ["O", 0.8179, 0.3104, 0.8097], ["O", 0.5945, 0.7163, 0.8178], ["O", 0.6941, 0.2601, 0.7426], ["La", 0.8076, 0.7918, 0.7873], ["La", 0.1758, 0.0355, 0.9339], ["O", 0.188, 0.8475, 0.6379], ["La", 0.7258, 0.9636, 0.6612], ["O", 0.587, 0.7716, 0.6345], ["O", 0.3455, 0.6556, 0.9599], ["O", 0.6621, 0.0176, 0.7811], ["La", 0.9624, 0.5679, 0.8125], ["La", 0.5626, 0.2854, 0.942], ["La", 0.6055, 0.4301, 0.6601], ["O", 0.1296, 0.4722, 0.8088], ["La", 0.9861, 0.266, 0.9291], ["O", 0.4114, 0.183, 0.9084], ["O", 0.6747, 0.7641, 0.8764], ["O", 0.1105, 0.0796, 0.711], ["La", 0.5864, 0.1972, 0.7921], ["La", 0.8927, 0.9821, 0.865], ["O", 0.4377, 0.9966, 0.7228], ["O", 0.5667, 0.3219, 0.8413], ["O", 0.8301, 0.5007, 0.6894], ["O", 0.2326, 0.8563, 0.8546], ["La", 0.4423, 0.4027, 0.7304], ["O", 0.2304, 0.3801, 0.7119], ["O", 0.515, 0.0512, 0.9611], ["O", 0.4404, 0.5063, 0.8579], ["O", 0.694, 0.5171, 0.9069], ["O", 0.7893, 0.6315, 0.6351], ["O", 0.3456, 0.7505, 0.7504], ["O", 0.0506, 0.7795, 0.9077], ["La", 0.2476, 0.7463, 0.9308], ["O", 0.5317, 0.9896, 0.6345], ["O", 0.6865, 0.6295, 0.7397], ["O", 0.0369, 0.8193, 0.7871], ["O", 0.9461, 0.0012, 0.8147], ["Al", 0.0862, 0.8406, 0.8729], ["O", 0.0184, 0.2474, 0.7527], ["La", 0.1888, 0.5028, 0.7569], ["La", 0.7183, 0.5658, 0.8599], ["Al", 0.6641, 0.7245, 0.7119], ["O", 0.884, 0.4878, 0.8616], ["O", 0.4974, 0.2596, 0.699], ["La", 0.7719, 0.0787, 0.7372], ["O", 0.1705, 0.3726, 0.6382], ["O", 0.344, 0.1879, 0.9631], ["O", 0.9467, 0.1811, 0.6945], ["O", 0.9435, 0.7738, 0.8491], ["O", 0.537, 0.0106, 0.8414], ["O", 0.8463, 0.6389, 0.9603], ["O", 0.8579, 0.1577, 0.6347], ["Al", 0.529, 0.6908, 0.8536], ["La", 0.9752, 0.2226, 0.8053], ["O", 0.4607, 0.4756, 0.6342], ["La", 0.8274, 0.5259, 0.7371], ["La", 0.4649, 0.443, 0.8058], ["O", 0.6934, 0.3159, 0.6354], ["O", 0.1893, 0.8651, 0.9613]]}, "structure_after_r2scan": {"lattice_angstrom": [[9.567, 5.524, 0.0], [-9.567, 5.524, 0.0], [0.0, 0.0, 46.972]], "sites_fractional": [["Ga", 0.9981, 0.507, 0.599], ["Ga", 0.169, 0.8379, 0.5986], ["Ga", 0.9898, 0.9895, 0.5986], ["Ga", 0.1629, 0.3436, 0.5983], ["Ga", 0.3326, 0.6704, 0.5877], ["Ga", 0.3325, 0.1691, 0.5998], ["Ga", 0.4954, 0.4983, 0.5969], ["Ga", 0.6523, 0.8204, 0.5975], ["Ga", 0.5031, 0.0025, 0.5965], ["Ga", 0.6697, 0.3303, 0.5971], ["Ga", 0.8235, 0.6603, 0.5969], ["Ga", 0.8336, 0.1648, 0.5967], ["N", 0.165, 0.6702, 0.5834], ["N", 0.3342, 0.0041, 0.5843], ["N", 0.161, 0.1686, 0.5865], ["N", 0.3305, 0.5012, 0.5824], ["N", 0.4983, 0.8362, 0.5813], ["N", 0.4995, 0.332, 0.5845], ["N", 0.6598, 0.6624, 0.5825], ["N", 0.8245, 0.9908, 0.5843], ["N", 0.6687, 0.1657, 0.5826], ["N", 0.8318, 0.4995, 0.583], ["N", 0.9973, 0.8283, 0.5843], ["N", 0.997, 0.3385, 0.5839], ["Ga", 0.1633, 0.667, 0.5413], ["Ga", 0.3335, 0.001, 0.5427], ["Ga", 0.1659, 0.1666, 0.5436], ["Ga", 0.3331, 0.4978, 0.5408], ["Ga", 0.5025, 0.8362, 0.5404], ["Ga", 0.5001, 0.3324, 0.5428], ["Ga", 0.6662, 0.6664, 0.5418], ["Ga", 0.8323, 0.9986, 0.5427], ["Ga", 0.6674, 0.1671, 0.5418], ["Ga", 0.833, 0.4998, 0.5422], ["Ga", 0.9994, 0.8326, 0.5427], ["Ga", 0.9995, 0.3344, 0.5426], ["N", 0.0, 0.5, 0.5284], ["N", 0.1667, 0.8333, 0.5284], ["N", 0.0, 0.0, 0.5284], ["N", 0.1667, 0.3333, 0.5284], ["N", 0.3333, 0.6667, 0.5284], ["N", 0.3333, 0.1667, 0.5284], ["N", 0.5, 0.5, 0.5284], ["N", 0.6667, 0.8333, 0.5284], ["N", 0.5, 0.0, 0.5284], ["N", 0.6667, 0.3333, 0.5284], ["N", 0.8333, 0.6667, 0.5284], ["N", 0.8333, 0.1667, 0.5284], ["Ga", 0.0, 0.5, 0.4867], ["Ga", 0.1667, 0.8333, 0.4867], ["Ga", 0.0, 0.0, 0.4867], ["Ga", 0.1667, 0.3333, 0.4867], ["Ga", 0.3333, 0.6667, 0.4867], ["Ga", 0.3333, 0.1667, 0.4867], ["Ga", 0.5, 0.5, 0.4867], ["Ga", 0.6667, 0.8333, 0.4867], ["Ga", 0.5, 0.0, 0.4867], ["Ga", 0.6667, 0.3333, 0.4867], ["Ga", 0.8333, 0.6667, 0.4867], ["Ga", 0.8333, 0.1667, 0.4867], ["N", 0.1667, 0.6667, 0.4731], ["N", 0.3333, 1.0, 0.4731], ["N", 0.1667, 0.1667, 0.4731], ["N", 0.3333, 0.5, 0.4731], ["N", 0.5, 0.8333, 0.4731], ["N", 0.5, 0.3333, 0.4731], ["N", 0.6667, 0.6667, 0.4731], ["N", 0.8333, 1.0, 0.4731], ["N", 0.6667, 0.1667, 0.4731], ["N", 0.8333, 0.5, 0.4731], ["N", 0.0, 0.8333, 0.4731], ["N", 1.0, 0.3333, 0.4731], ["Ga", 0.1667, 0.6667, 0.4315], ["Ga", 0.3333, 1.0, 0.4315], ["Ga", 0.1667, 0.1667, 0.4315], ["Ga", 0.3333, 0.5, 0.4315], ["Ga", 0.5, 0.8333, 0.4315], ["Ga", 0.5, 0.3333, 0.4315], ["Ga", 0.6667, 0.6667, 0.4315], ["Ga", 0.8333, 1.0, 0.4315], ["Ga", 0.6667, 0.1667, 0.4315], ["Ga", 0.8333, 0.5, 0.4315], ["Ga", 0.0, 0.8333, 0.4315], ["Ga", 1.0, 0.3333, 0.4315], ["N", 0.0, 0.5, 0.4178], ["N", 0.1667, 0.8333, 0.4178], ["N", 0.0, 0.0, 0.4178], ["N", 0.1667, 0.3333, 0.4178], ["N", 0.3333, 0.6667, 0.4178], ["N", 0.3333, 0.1667, 0.4178], ["N", 0.5, 0.5, 0.4178], ["N", 0.6667, 0.8333, 0.4178], ["N", 0.5, 0.0, 0.4178], ["N", 0.6667, 0.3333, 0.4178], ["N", 0.8333, 0.6667, 0.4178], ["N", 0.8333, 0.1667, 0.4178], ["Ga", 0.0, 0.5, 0.3762], ["Ga", 0.1667, 0.8333, 0.3762], ["Ga", 0.0, 0.0, 0.3762], ["Ga", 0.1667, 0.3333, 0.3762], ["Ga", 0.3333, 0.6667, 0.3762], ["Ga", 0.3333, 0.1667, 0.3762], ["Ga", 0.5, 0.5, 0.3762], ["Ga", 0.6667, 0.8333, 0.3762], ["Ga", 0.5, 0.0, 0.3762], ["Ga", 0.6667, 0.3333, 0.3762], ["Ga", 0.8333, 0.6667, 0.3762], ["Ga", 0.8333, 0.1667, 0.3762], ["N", 0.1667, 0.6667, 0.3625], ["N", 0.3333, 1.0, 0.3625], ["N", 0.1667, 0.1667, 0.3625], ["N", 0.3333, 0.5, 0.3625], ["N", 0.5, 0.8333, 0.3625], ["N", 0.5, 0.3333, 0.3625], ["N", 0.6667, 0.6667, 0.3625], ["N", 0.8333, 1.0, 0.3625], ["N", 0.6667, 0.1667, 0.3625], ["N", 0.8333, 0.5, 0.3625], ["N", 0.0, 0.8333, 0.3625], ["N", 1.0, 0.3333, 0.3625], ["H", 0.3333, 1.0, 0.3408], ["H", 0.1667, 0.1667, 0.3408], ["H", 0.3333, 0.5, 0.3408], ["H", 0.5, 0.8333, 0.3408], ["H", 0.6667, 0.6667, 0.3408], ["H", 0.6667, 0.1667, 0.3408], ["H", 0.8333, 0.5, 0.3408], ["H", 0.0, 0.8333, 0.3408], ["H", 1.0, 0.3333, 0.3408], ["Ga", 0.0039, 0.4973, 0.9976], ["Ga", 0.1676, 0.8377, 0.0002], ["Ga", 0.9981, 0.9959, 0.0], ["Ga", 0.171, 0.3294, 0.9987], ["Ga", 0.3351, 0.6652, 0.9992], ["Ga", 0.3394, 0.1653, 0.0018], ["Ga", 0.5066, 0.5034, 0.9998], ["Ga", 0.6658, 0.8343, 0.9985], ["Ga", 0.4961, 0.9956, 0.9994], ["Ga", 0.6705, 0.332, 0.0104], ["Ga", 0.8379, 0.665, 0.9994], ["Ga", 0.8351, 0.1657, 0.0004], ["N", 0.1674, 0.6667, 0.0124], ["N", 0.3361, 0.9992, 0.0152], ["N", 0.1689, 0.1636, 0.0134], ["N", 0.3361, 0.4981, 0.0129], ["N", 0.5002, 0.8315, 0.0135], ["N", 0.5046, 0.337, 0.0151], ["N", 0.6717, 0.6697, 0.013], ["N", 0.8326, 0.9985, 0.0137], ["N", 0.6653, 0.1618, 0.0144], ["N", 0.8394, 0.4993, 0.0141], ["N", 0.9994, 0.8311, 0.0144], ["N", 0.0051, 0.3325, 0.013], ["Ga", 0.1671, 0.667, 0.0543], ["Ga", 0.3336, 0.9993, 0.0557], ["Ga", 0.166, 0.1663, 0.0549], ["Ga", 0.3331, 0.4998, 0.0546], ["Ga", 0.5001, 0.8326, 0.0547], ["Ga", 0.4981, 0.3341, 0.0567], ["Ga", 0.6677, 0.6679, 0.0546], ["Ga", 0.833, 0.9989, 0.0549], ["Ga", 0.6661, 0.1626, 0.0563], ["Ga", 0.8376, 0.5035, 0.0561], ["Ga", 0.0003, 0.8336, 0.0552], ["Ga", 0.0014, 0.3338, 0.0545], ["N", 0.0, 0.5, 0.0689], ["N", 0.1667, 0.8333, 0.0689], ["N", 0.0, 0.0, 0.0689], ["N", 0.1667, 0.3333, 0.0689], ["N", 0.3333, 0.6667, 0.0689], ["N", 0.3333, 0.1667, 0.0689], ["N", 0.5, 0.5, 0.0689], ["N", 0.6667, 0.8333, 0.0689], ["N", 0.5, 0.0, 0.0689], ["N", 0.6667, 0.3333, 0.0689], ["N", 0.8333, 0.6667, 0.0689], ["N", 0.8333, 0.1667, 0.0689], ["Ga", 0.0, 0.5, 0.1106], ["Ga", 0.1667, 0.8333, 0.1106], ["Ga", 0.0, 0.0, 0.1106], ["Ga", 0.1667, 0.3333, 0.1106], ["Ga", 0.3333, 0.6667, 0.1106], ["Ga", 0.3333, 0.1667, 0.1106], ["Ga", 0.5, 0.5, 0.1106], ["Ga", 0.6667, 0.8333, 0.1106], ["Ga", 0.5, 0.0, 0.1106], ["Ga", 0.6667, 0.3333, 0.1106], ["Ga", 0.8333, 0.6667, 0.1106], ["Ga", 0.8333, 0.1667, 0.1106], ["N", 0.1667, 0.6667, 0.1242], ["N", 0.3333, 1.0, 0.1242], ["N", 0.1667, 0.1667, 0.1242], ["N", 0.3333, 0.5, 0.1242], ["N", 0.5, 0.8333, 0.1242], ["N", 0.5, 0.3333, 0.1242], ["N", 0.6667, 0.6667, 0.1242], ["N", 0.8333, 1.0, 0.1242], ["N", 0.6667, 0.1667, 0.1242], ["N", 0.8333, 0.5, 0.1242], ["N", 0.0, 0.8333, 0.1242], ["N", 1.0, 0.3333, 0.1242], ["Ga", 0.1667, 0.6667, 0.1659], ["Ga", 0.3333, 1.0, 0.1659], ["Ga", 0.1667, 0.1667, 0.1659], ["Ga", 0.3333, 0.5, 0.1659], ["Ga", 0.5, 0.8333, 0.1659], ["Ga", 0.5, 0.3333, 0.1659], ["Ga", 0.6667, 0.6667, 0.1659], ["Ga", 0.8333, 1.0, 0.1659], ["Ga", 0.6667, 0.1667, 0.1659], ["Ga", 0.8333, 0.5, 0.1659], ["Ga", 0.0, 0.8333, 0.1659], ["Ga", 1.0, 0.3333, 0.1659], ["N", 0.0, 0.5, 0.1795], ["N", 0.1667, 0.8333, 0.1795], ["N", 0.0, 0.0, 0.1795], ["N", 0.1667, 0.3333, 0.1795], ["N", 0.3333, 0.6667, 0.1795], ["N", 0.3333, 0.1667, 0.1795], ["N", 0.5, 0.5, 0.1795], ["N", 0.6667, 0.8333, 0.1795], ["N", 0.5, 0.0, 0.1795], ["N", 0.6667, 0.3333, 0.1795], ["N", 0.8333, 0.6667, 0.1795], ["N", 0.8333, 0.1667, 0.1795], ["Ga", 0.0, 0.5, 0.2212], ["Ga", 0.1667, 0.8333, 0.2212], ["Ga", 0.0, 0.0, 0.2212], ["Ga", 0.1667, 0.3333, 0.2212], ["Ga", 0.3333, 0.6667, 0.2212], ["Ga", 0.3333, 0.1667, 0.2212], ["Ga", 0.5, 0.5, 0.2212], ["Ga", 0.6667, 0.8333, 0.2212], ["Ga", 0.5, 0.0, 0.2212], ["Ga", 0.6667, 0.3333, 0.2212], ["Ga", 0.8333, 0.6667, 0.2212], ["Ga", 0.8333, 0.1667, 0.2212], ["N", 0.1667, 0.6667, 0.2348], ["N", 0.3333, 1.0, 0.2348], ["N", 0.1667, 0.1667, 0.2348], ["N", 0.3333, 0.5, 0.2348], ["N", 0.5, 0.8333, 0.2348], ["N", 0.5, 0.3333, 0.2348], ["N", 0.6667, 0.6667, 0.2348], ["N", 0.8333, 1.0, 0.2348], ["N", 0.6667, 0.1667, 0.2348], ["N", 0.8333, 0.5, 0.2348], ["N", 0.0, 0.8333, 0.2348], ["N", 1.0, 0.3333, 0.2348], ["H", 0.3333, 1.0, 0.2565], ["H", 0.1667, 0.1667, 0.2565], ["H", 0.3333, 0.5, 0.2565], ["H", 0.5, 0.8333, 0.2565], ["H", 0.6667, 0.6667, 0.2565], ["H", 0.6667, 0.1667, 0.2565], ["H", 0.8333, 0.5, 0.2565], ["H", 0.0, 0.8333, 0.2565], ["H", 1.0, 0.3333, 0.2565], ["O", 0.9897, 0.9863, 0.9612], ["O", 0.8823, 0.0576, 0.9116], ["La", 0.6582, 0.0214, 0.9292], ["Al", 0.5673, 0.1793, 0.7145], ["La", 0.3664, 0.5934, 0.6615], ["La", 0.8785, 0.3473, 0.6644], ["O", 0.063, 0.8554, 0.7095], ["O", 0.3701, 0.7846, 0.6854], ["La", 0.1628, 0.5039, 0.862], ["Al", 0.4405, 0.8483, 0.7188], ["La", 0.377, 0.0046, 0.6642], ["O", 0.5447, 0.6032, 0.6929], ["O", 0.1592, 0.5889, 0.9054], ["O", 0.6628, 0.8383, 0.9589], ["O", 0.0222, 0.608, 0.7588], ["O", 0.7698, 0.2999, 0.9121], ["O", 0.4582, 0.9577, 0.8976], ["O", 0.3285, 0.1675, 0.6395], ["O", 0.1451, 0.0643, 0.8744], ["La", 0.1896, 0.8614, 0.7497], ["La", 0.1802, 0.022, 0.8168], ["O", 0.6072, 0.8625, 0.7195], ["O", 0.4021, 0.7698, 0.8496], ["Al", 0.0865, 0.2638, 0.7174], ["Al", 0.9802, 0.9546, 0.7147], ["La", 0.9741, 0.7354, 0.663], ["O", 0.98, 0.9684, 0.6377], ["O", 0.2004, 0.3625, 0.894], ["O", 0.6597, 0.135, 0.6897], ["O", 0.5206, 0.496, 0.9608], ["O", 0.9974, 0.4831, 0.959], ["O", 0.7637, 0.6093, 0.8052], ["La", 0.7385, 0.2853, 0.8614], ["La", 0.3534, 0.2996, 0.8668], ["La", 0.3589, 0.5009, 0.9318], ["O", 0.9002, 0.97, 0.7454], ["O", 0.0063, 0.5433, 0.6373], ["O", 0.8277, 0.862, 0.6924], ["La", 0.4818, 0.8709, 0.7982], ["Al", 0.4132, 0.9292, 0.8616], ["O", 0.9404, 0.2527, 0.8534], ["O", 0.1817, 0.3204, 0.9588], ["O", 0.818, 0.1703, 0.9623], ["O", 0.3227, 0.2594, 0.8168], ["O", 0.3521, 0.9945, 0.7875], ["La", 0.1264, 0.1742, 0.657], ["La", 0.9382, 0.5719, 0.9201], ["O", 0.3839, 0.5196, 0.7683], ["O", 0.5526, 0.3817, 0.7665], ["La", 0.8109, 0.7999, 0.9335], ["O", 0.8033, 0.3447, 0.8087], ["O", 0.6042, 0.7567, 0.8173], ["O", 0.687, 0.2545, 0.7429], ["La", 0.8224, 0.8356, 0.7868], ["La", 0.1904, 0.0803, 0.9355], ["O", 0.1854, 0.849, 0.6376], ["La", 0.7056, 0.9682, 0.6614], ["O", 0.5829, 0.7775, 0.6343], ["O", 0.3367, 0.6583, 0.9599], ["O", 0.6912, 0.0459, 0.7827], ["La", 0.9655, 0.6026, 0.8116], ["La", 0.5887, 0.3443, 0.9397], ["La", 0.6076, 0.4425, 0.661], ["O", 0.1175, 0.494, 0.8088], ["La", 0.9929, 0.2939, 0.9298], ["O", 0.4114, 0.2776, 0.9117], ["O", 0.6796, 0.8059, 0.8765], ["O", 0.1254, 0.1297, 0.7092], ["La", 0.5743, 0.2144, 0.7919], ["La", 0.9094, 0.0231, 0.8647], ["O", 0.4294, 0.0056, 0.7214], ["O", 0.5907, 0.3746, 0.8478], ["O", 0.8264, 0.514, 0.6916], ["O", 0.2401, 0.892, 0.8545], ["La", 0.4387, 0.4274, 0.7296], ["O", 0.2334, 0.4266, 0.7096], ["O", 0.4905, 0.9884, 0.9605], ["O", 0.4482, 0.546, 0.8568], ["O", 0.7214, 0.563, 0.9083], ["O", 0.7861, 0.6374, 0.635], ["O", 0.3481, 0.7681, 0.7506], ["O", 0.0673, 0.8266, 0.9091], ["La", 0.2894, 0.8068, 0.9328], ["O", 0.5241, 0.9958, 0.6347], ["O", 0.699, 0.6619, 0.7417], ["O", 0.0399, 0.8412, 0.7868], ["O", 0.9659, 0.0455, 0.8145], ["Al", 0.1013, 0.8844, 0.8742], ["O", 0.0212, 0.2791, 0.751], ["La", 0.1858, 0.5252, 0.7588], ["La", 0.7346, 0.6119, 0.8613], ["Al", 0.6761, 0.7481, 0.7128], ["O", 0.9167, 0.5271, 0.8624], ["O", 0.5022, 0.2828, 0.7016], ["La", 0.7793, 0.0985, 0.735], ["O", 0.1688, 0.3803, 0.6372], ["O", 0.3777, 0.1827, 0.964], ["O", 0.9453, 0.2082, 0.6941], ["O", 0.9558, 0.8182, 0.8513], ["O", 0.5388, 0.0551, 0.8379], ["O", 0.8421, 0.6454, 0.9609], ["O", 0.856, 0.16, 0.6354], ["Al", 0.5365, 0.7291, 0.8529], ["La", 0.942, 0.2403, 0.803], ["O", 0.4578, 0.4817, 0.635], ["La", 0.7941, 0.5108, 0.7404], ["La", 0.5042, 0.4924, 0.8042], ["O", 0.687, 0.3214, 0.6357], ["O", 0.179, 0.8739, 0.9622]]}, "definitions": "The barrier for holes is the channel's valence edge less the insulator's, and that for electrons is the insulator's conduction edge less the channel's. By our own rule, the glass's valence edge passes over one filled level for every 20 anions, which in oxides usually puts it 0.2 to 0.7 eV under the highest, and with nitrogen can put it further. Its conduction edge passes over up to as many empty levels that are spread over fewer than ten atoms.", "run_times": ["r²SCAN and HSE06 on the channel's crystal (4 atoms): 11 s on 16 vCPUs (Intel Xeon).", "melt, quench and vibrations of the glass with PET-MAD, 6 runs (100 atoms): 1,351 to 2,062 s each on 4 vCPUs (AMD EPYC).", "r²SCAN relaxation of the glass in the DFT code, 6 runs (100 atoms): 191 to 629 s each on 16 vCPUs (AMD EPYC, Intel Xeon).", "levels of the glass in the DFT code, once with HSE06 and twice with dielectric-dependent PBE0, 6 runs (100 atoms): 270 to 634 s each on 16 vCPUs (AMD EPYC, Intel Xeon).", "melt and quench of the insulator on the channel with PET-MAD, 10 runs (277 atoms): 953 to 3,309 s each on 16 vCPUs (AMD EPYC, Intel Xeon).", "r²SCAN relaxation of the stack in the DFT code, 10 runs (367 atoms): 498 to 1,137 s each on 16 vCPUs (AMD EPYC, Intel Xeon)."]}